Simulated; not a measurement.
{"formula": "Fe2IrPt6", "space_group": "Fmmm", "property": "electric field gradients and quadrupole couplings", "method": {"name": "r²SCAN", "program": "our DFT code", "known_error": "In our tests on 74 crystals, none a known magnet or with a U, 83 quadrupole couplings lay typically 10% from the measured ones, but small ones can be far off, and in four salts with nearly degenerate d orbitals Fe's Mössbauer splittings were mostly 1.6 to 3 times too large."}, "notes": ["The gradients are for atoms at rest. Vzz is the tensor's principal value of largest size. A coupling is the size of eQVzz/h, for the isotope's tabulated quadrupole moment Q (Stone, IAEA, INDC(NDS)-0833, 2021). A site's number counts its element's sites in the structure's order. The gradients are calculated with harder PAW data than usual, which can change the gradients at elements other than Ir by about a tenth.", "Spin–orbit coupling is left out, which can move the gradients at and beside Ir and Pt. In our tests it moved some heavy elements' by next to nothing, and Bi's in Bi₂Se₃ by over half.", "The gradient at Ir is less sure than the known error says. In our repeats of gradients over 0.3 × 10²¹ V/m² that passed our other checks, our DFT code's and VASP's sizes differed by over a quarter at 17 of 48 sites of Ni and 12 of 44 of Ir, against 4% of all others.", "The gradients are those of the magnetic state, whose order, uneven filling of the orbitals or slight distortion can give a site a gradient or an asymmetry that the structure's symmetry forbids. Where it makes a site's atoms differ, the largest is given. An NQR line leaves out the hyperfine field of that order, which would split it.", "The remaining notes are on the crystal's structure and ground state.", "r²SCAN puts the magnetic metals Cr, Fe and Co too low in energy beside many of their compounds, so one that has been made can seem unstable, most of all where that element is among its competing phases.", "r²SCAN can give a metal moments that are too large, or that the real one lacks, and can choose the wrong order."], "caution": "Some of these results are doubtful; see the notes after them.", "structure": {"cell": {"a": 3.876, "b": 11.634, "c": 11.666}, "sites": [["Fe", "8i", 0, 0, 0.342], ["Ir", "4a", 0, 0, 0], ["Pt", "8h", 0, 0.3362, 0], ["Pt", "16m", 0, 0.1572, 0.1696]], "relaxed_in": "r²SCAN", "starting_structure": "a calculated one from the Alexandria database"}, "values": {"sites": {"Fe": {"Vzz_1e21_V_per_m2": 0.86, "asymmetry": 0.78}}}, "ground_state": {"method": "r²SCAN", "program": "our DFT code", "energy_above_hull_meV_per_atom": 40, "magnetic_order": "antiferromagnetic"}, "notes_on_the_results": {"notes": ["By Löwdin's projections, Ir's d orbitals hold 8.02 electrons, and dxy + dx²−y² − (dxz + dyz)/2 − dz² is −0.01, with z along the axis of Vzz. These counts move charge from anions to cations, so they compare only between sites with like neighbours, and to about 0.03 electron. A positive imbalance makes Vzz more positive, but uneven p orbitals, which aren't counted, often outweigh it.", "The gradient at Pt1 and Pt2 is what is left of large parts that cancel. In our repeats of gradients over 0.3 × 10²¹ V/m² that passed our other checks, our DFT code's and VASP's sizes differed by over a quarter at 3 of 36 sites of Pd and 12 of 55 of Pt.", "At Fe, Pt1 and Pt2, a coarser mesh of k-points may change the gradient by up to a quarter, or by 0.04 × 10²¹ V/m² where it is small.", "Where the asymmetry is near 1, Vzz's sign and axis say little."]}, "run_times": {"this_property": ["Our DFT code, r²SCAN single point with electric field gradients, 2 runs (18 atoms, spin-polarised, 800 eV cutoff): 2.5 min (324 k-points) and 11 min (768 k-points) on 16 vCPUs (AMD EPYC).", "Our DFT code, r²SCAN single point (18 atoms, 324 k-points, spin-polarised): 1.8 min on 16 vCPUs (AMD EPYC).", "Together these used 4.1 vCPU-hours."]}}